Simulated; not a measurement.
{"formula": "NbMoIrPt", "space_group": "Pmmm", "property": "electric field gradients and quadrupole couplings", "method": {"name": "r²SCAN", "program": "dft", "known_error": "These runs use's own PAW data, which differ from the ground state's."}, "notes": ["The gradients are for atoms at rest. Vzz is the tensor's principal value of largest size. A coupling is the size of eQVzz/h, for the isotope's tabulated quadrupole moment Q (Stone, IAEA, INDC(NDS)-0833, 2021).", "Spin–orbit coupling is left out, which can move the gradients at and beside Ir and Pt. In our tests it moved some heavy elements' by next to nothing, and Bi's in Bi₂Se₃ by over half.", "We haven't compared a gradient at Pt with measurement, so the known error doesn't cover it."], "caution": "Some of these results are doubtful; see the notes after them.", "values": {"sites": {"Nb": {"Vzz_1e21_V_per_m2": -1.1, "asymmetry": 0.19, "isotope": "93Nb", "quadrupole_coupling_size_MHz": 8.52, "highest_NQR_line_MHz": 1.42}, "Mo": {"Vzz_1e21_V_per_m2": 2.3, "asymmetry": 0.41, "isotope": "95Mo", "quadrupole_coupling_size_MHz": 1.22, "highest_NQR_line_MHz": 0.356}, "Ir": {"Vzz_1e21_V_per_m2": -6.0, "asymmetry": 0.2, "Vzz_axis": "along c", "isotope": "191Ir", "quadrupole_coupling_size_MHz": 118, "highest_NQR_line_MHz": 59.6}, "Pt": {"Vzz_1e21_V_per_m2": -3.39, "asymmetry": 0.41}}}, "structure": {"cell": {"a": 3.926, "b": 3.928, "c": 3.998}, "sites": [["Nb", "1a", 0, 0, 0], ["Mo", "1f", 0.5, 0.5, 0], ["Ir", "1d", 0.5, 0, 0.5], ["Pt", "1g", 0, 0.5, 0.5]], "relaxed_in": "r²SCAN", "starting_structure": "a calculated one from the Alexandria database"}, "ground_state": {"method": "r²SCAN", "program": "dft", "energy_above_hull_meV_per_atom": 15, "magnetic_order": "none"}, "notes_on_the_results": {"notes": ["By Löwdin's projections in the DFT code, Ir's d orbitals hold 7.90 electrons, and dxy + dx²−y² − (dxz + dyz)/2 − dz² is 0.00, with z along the axis of Vzz. These counts move charge from anions to cations, so they compare only between sites with like neighbours, and to about 0.03 electron. A positive imbalance makes Vzz more positive, but uneven p orbitals, which aren't counted, often outweigh it.", "The gradient at Pt is what is left of large parts that cancel.", "The gradient at Ir is less sure than the known error says.", "At Nb, Mo and Pt, a coarser mesh of k-points may change the gradient by up to a quarter, or by 0.04 × 10²¹ V/m² where it is small."]}, "run_times": {"this_property": ["r²SCAN single point with electric field gradients (4 atoms, 16,000 k-points): 2.0 min on 4 vCPUs (Intel Xeon).", "r²SCAN single point with electric field gradients on a coarser k-mesh as a check (4 atoms, 6,300 k-points): 70 s on 4 vCPUs (Intel Xeon).", "r²SCAN single point (4 atoms, 3,380 k-points): 39 s on 4 vCPUs (AMD EPYC).", "Together these used 15 vCPU-minutes."]}}